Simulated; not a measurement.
{"material": "amorphous Sc₂Zr₂O₇ on GaAs", "family": "amorphous oxides melted in DFT on cubic channels", "design": {"channel": "GaAs", "host": "Zr", "guest": "Sc", "share": 0.5, "nitrogen": 0}, "what": "one periodic stack of amorphous Sc₂Zr₂O₇ and GaAs(001), with two interfaces", "formula": "Ga48Sc24Zr24As40O96", "method": "A stack is periodic, with two abrupt interfaces on GaAs(001), and has no native oxide, interlayer, hydrogen or fixed charge. Both of the channel's faces end in Ga. The insulator has just enough extra anions to take the electrons of the faces' cut bonds. The insulator was first melted and quenched between the faces by the learned potential PET-MAD. It was melted again by Langevin dynamics in r²SCAN (420 eV, Γ point, steps of 3 fs, every mass set to 25 u), for 3.6 ps at 4500 K, and cooled over 8.1 ps. The channel was held as the potential had left it, and its outer three planes were freed below 1100 K. Then r²SCAN relaxed it for up to about eight steps at one k-point, with the channel's inner planes held, and lined up the two sides by the potentials at their atoms. The insulator's edges are medians over 6 cells of the glass alone, which PET-MAD quenched and r²SCAN relaxed. They are from PBE0 with 1/ε∞ of exact exchange, in one snapshot of PET-MAD's zero-point and 300 K vibrations. The channel's edges are HSE06's at r²SCAN's lattice, with the valence edge raised as spin–orbit coupling raises r²SCAN's. The code is our DFT code, but for the channel's lattice and spin–orbit shift and the glass's ε∞, which are VASP's.", "check_against_measurements": {"summary": "This method failed its check, on eight pairs whose measured values were already known, all by internal photoemission in one group. The insulator's conduction edge over the channel's valence edge was 0.46 eV off about its mean miss (root mean square), where 0.35 was asked. The same stacks gave about 0.6 without the DFT melt, and one value for every pair would give 0.22. The edge lay 0.4 eV too low on silicon, on average, with ZrO₂'s 0.9 eV too low, and 0.4 eV too high on Ge and GaAs. Barriers for holes weren't scored. The channel's gap, which the barrier for electrons subtracts, is unchecked, as are the density, the permittivity and the bonds.", "properties": {}}, "caveats": ["The channel's faces keep much of the shape that the potential gave them. In trials, about three quarters of silicon's bonds to the insulator outlasted the DFT melt, and a third of Ge's and GaAs's. A silica-rich glass may melt only in part, as half or more of a silica layer's bonds outlasted it too.", "A stack has a gap if r²SCAN gives it over 0.3 eV at its one k-point. The others are averaged in, and the mean is unsound if they are the majority.", "By our own rule, a cell is partly crystallised if its cations' strongest Bragg peak is over half a perfect crystal's. Glassy ones have 0.15 to 0.4 of it, and some lie between.", "The hybrid's gaps of these glasses can miss those of real films by about 2 eV either way. Silica's is 9.9 eV against a measured 8.9 (Afanas'ev and Stesmans, 2000)."], "this_stack": {"electron_barrier_ev": 1.852, "hole_barrier_ev": 2.713, "r2scan_gap_at_one_k_point_ev": 1.572}, "mean_of_all_stacks": {"electron_barrier_ev": 1.726, "hole_barrier_ev": 2.839, "percent_with_a_gap": 100.0}, "partly_crystallised": false, "strongest_bragg_peak_of_the_cations": 0.34, "mean_atom_of_the_channel_faces": {"bonds_to_insulator_anions": 2.0, "bonds_to_insulator_cations": 0.062, "bonds_along_the_face": 0.0, "share_with_under_four_bonds": 0.062}, "largest_force_left_ev_angstrom": 0.034, "without_the_dft_melt": {"electron_barrier_ev": 1.658, "hole_barrier_ev": 2.906}, "share_of_face_bonds_that_outlasted_the_dft_melt": 0.26, "share_of_insulator_bonds_that_outlasted_it": 0.08, "oxygen_oxygen_bonds": 0, "structure_from_learned_potential": {"lattice_angstrom": [[11.336, 0.0, 0.0], [0.0, 11.336, 0.0], [0.0, 0.0, 31.717]], "sites_fractional": [["Ga", 0.9859, 0.9683, 0.4519], ["Ga", 0.2776, 0.2655, 0.4497], ["Ga", 0.9864, 0.4862, 0.445], ["Ga", 0.2694, 0.7749, 0.453], ["Ga", 0.4754, 0.9918, 0.4564], ["Ga", 0.7631, 0.2683, 0.4417], ["Ga", 0.4878, 0.4878, 0.4449], ["Ga", 0.7675, 0.7536, 0.4416], ["As", 0.1327, 0.3741, 0.4054], ["As", 0.3806, 0.1256, 0.404], ["As", 0.1273, 0.8725, 0.4047], ["As", 0.3775, 0.6353, 0.4053], ["As", 0.6219, 0.3759, 0.4001], ["As", 0.88, 0.1187, 0.4059], ["As", 0.6173, 0.8771, 0.4071], ["As", 0.8822, 0.6237, 0.3991], ["Ga", 0.003, 0.2489, 0.3596], ["Ga", 0.2506, 0.0029, 0.3592], ["Ga", 0.0049, 0.7531, 0.3567], ["Ga", 0.2512, 0.5047, 0.3595], ["Ga", 0.4993, 0.2477, 0.3568], ["Ga", 0.7468, 1.0, 0.3602], ["Ga", 0.5028, 0.753, 0.3585], ["Ga", 0.75, 0.5007, 0.3565], ["As", 0.125, 0.125, 0.3128], ["As", 0.375, 0.375, 0.3128], ["As", 0.125, 0.625, 0.3128], ["As", 0.375, 0.875, 0.3128], ["As", 0.625, 0.125, 0.3128], ["As", 0.875, 0.375, 0.3128], ["As", 0.625, 0.625, 0.3128], ["As", 0.875, 0.875, 0.3128], ["Ga", 0.0, 0.0, 0.2681], ["Ga", 0.25, 0.25, 0.2681], ["Ga", 0.0, 0.5, 0.2681], ["Ga", 0.25, 0.75, 0.2681], ["Ga", 0.5, 0.0, 0.2681], ["Ga", 0.75, 0.25, 0.2681], ["Ga", 0.5, 0.5, 0.2681], ["Ga", 0.75, 0.75, 0.2681], ["As", 0.125, 0.375, 0.2234], ["As", 0.375, 0.125, 0.2234], ["As", 0.125, 0.875, 0.2234], ["As", 0.375, 0.625, 0.2234], ["As", 0.625, 0.375, 0.2234], ["As", 0.875, 0.125, 0.2234], ["As", 0.625, 0.875, 0.2234], ["As", 0.875, 0.625, 0.2234], ["Ga", 0.0, 0.25, 0.1787], ["Ga", 0.25, 0.0, 0.1787], ["Ga", 0.0, 0.75, 0.1787], ["Ga", 0.25, 0.5, 0.1787], ["Ga", 0.5, 0.25, 0.1787], ["Ga", 0.75, 0.0, 0.1787], ["Ga", 0.5, 0.75, 0.1787], ["Ga", 0.75, 0.5, 0.1787], ["As", 0.125, 0.125, 0.134], ["As", 0.375, 0.375, 0.134], ["As", 0.125, 0.625, 0.134], ["As", 0.375, 0.875, 0.134], ["As", 0.625, 0.125, 0.134], ["As", 0.875, 0.375, 0.134], ["As", 0.625, 0.625, 0.134], ["As", 0.875, 0.875, 0.134], ["Ga", 0.0052, 0.0015, 0.0859], ["Ga", 0.2524, 0.2471, 0.0896], ["Ga", 0.9947, 0.5063, 0.0913], ["Ga", 0.2473, 0.7505, 0.0852], ["Ga", 0.5101, 0.9904, 0.0905], ["Ga", 0.7586, 0.245, 0.0879], ["Ga", 0.5002, 0.5005, 0.0877], ["Ga", 0.7527, 0.7491, 0.0894], ["As", 0.139, 0.401, 0.0499], ["As", 0.3786, 0.1119, 0.0476], ["As", 0.1267, 0.8757, 0.0347], ["As", 0.3815, 0.6295, 0.0398], ["As", 0.6387, 0.3799, 0.0429], ["As", 0.8878, 0.1324, 0.0393], ["As", 0.6499, 0.8871, 0.0461], ["As", 0.8825, 0.6281, 0.0435], ["Ga", 0.0237, 0.2863, 0.0052], ["Ga", 0.2891, 0.9777, 0.9939], ["Ga", 0.9905, 0.7507, 0.9896], ["Ga", 0.2779, 0.4818, 0.9966], ["Ga", 0.5031, 0.2481, 0.0097], ["Ga", 0.8086, 0.9727, 0.9885], ["Ga", 0.52, 0.7663, 0.0049], ["Ga", 0.7303, 0.5374, 0.9992], ["O", 0.8127, 0.1166, 0.8879], ["O", 0.5698, 0.8109, 0.9205], ["Sc", 0.9235, 0.1742, 0.8377], ["O", 0.9167, 0.6036, 0.6864], ["O", 0.5149, 0.2775, 0.55], ["O", 0.9995, 0.2108, 0.6961], ["Sc", 0.4445, 0.2957, 0.6974], ["O", 0.8546, 0.3526, 0.853], ["O", 0.0234, 0.1689, 0.7859], ["Sc", 0.9386, 0.9511, 0.8953], ["O", 0.7853, 0.8642, 0.8891], ["O", 0.4164, 0.8699, 0.7448], ["Zr", 0.434, 0.417, 0.5352], ["O", 0.333, 0.144, 0.6608], ["O", 0.2814, 0.1444, 0.844], ["O", 0.3994, 0.1618, 0.7698], ["O", 0.6441, 0.087, 0.6029], ["Zr", 0.5901, 0.836, 0.7703], ["O", 0.8822, 0.6324, 0.883], ["O", 0.7016, 0.8657, 0.6557], ["O", 0.8367, 0.331, 0.7424], ["Zr", 0.7546, 0.6747, 0.6787], ["O", 0.3062, 0.4105, 0.8194], ["O", 0.479, 0.7459, 0.8108], ["O", 0.5827, 0.0512, 0.8844], ["Sc", 0.9108, 0.2251, 0.6285], ["O", 0.0141, 0.2723, 0.5303], ["Sc", 0.1735, 0.2646, 0.5561], ["O", 0.0283, 0.8098, 0.6551], ["Zr", 0.6377, 0.1477, 0.5431], ["O", 0.1085, 0.4414, 0.6695], ["O", 0.946, 0.0171, 0.9544], ["O", 0.9748, 0.7195, 0.8114], ["O", 0.7228, 0.8259, 0.8113], ["O", 0.4077, 0.4753, 0.6881], ["Zr", 0.783, 0.8479, 0.529], ["Zr", 0.3152, 0.2526, 0.9454], ["O", 0.4704, 0.9462, 0.6314], ["Sc", 0.7964, 0.6709, 0.8277], ["Zr", 0.1628, 0.2154, 0.6722], ["O", 0.1344, 0.8041, 0.7519], ["O", 0.1956, 0.0676, 0.7263], ["Zr", 0.7332, 0.363, 0.7952], ["O", 0.0909, 0.6393, 0.5878], ["O", 0.8414, 0.8132, 0.9711], ["O", 0.7501, 0.5305, 0.7963], ["O", 0.6053, 0.3094, 0.7397], ["O", 0.6711, 0.7392, 0.7292], ["Sc", 0.1961, 0.1266, 0.7858], ["Zr", 0.5927, 0.1394, 0.7645], ["Zr", 0.6523, 0.0378, 0.6615], ["O", 0.3356, 0.914, 0.4772], ["O", 0.3009, 0.0527, 0.9368], ["O", 0.9001, 0.9885, 0.8298], ["O", 0.87, 0.8629, 0.4683], ["O", 0.0497, 0.012, 0.5045], ["O", 0.7893, 0.5298, 0.9442], ["Zr", 0.7183, 0.9852, 0.8457], ["Sc", 0.2356, 0.4828, 0.7123], ["O", 0.3707, 0.3433, 0.9968], ["O", 0.2007, 0.9547, 0.808], ["O", 0.7362, 0.2501, 0.4989], ["Zr", 0.1439, 0.5749, 0.535], ["O", 0.7145, 0.0297, 0.7335], ["O", 0.9455, 0.3315, 0.9495], ["Zr", 0.9126, 0.4569, 0.902], ["Sc", 0.6629, 0.1556, 0.9237], ["O", 0.2083, 0.6675, 0.8352], ["O", 0.577, 0.9966, 0.8032], ["O", 0.5243, 0.1097, 0.7027], ["O", 0.9535, 0.0526, 0.5949], ["Zr", 0.0378, 0.8981, 0.5992], ["O", 0.1449, 0.2103, 0.9702], ["O", 0.2317, 0.1874, 0.4971], ["O", 0.4744, 0.6957, 0.6586], ["O", 0.538, 0.055, 0.5034], ["O", 0.8205, 0.2433, 0.572], ["O", 0.7843, 0.1611, 0.674], ["Zr", 0.2633, 0.482, 0.8775], ["Zr", 0.5372, 0.5191, 0.6451], ["Zr", 0.4012, 0.2695, 0.8292], ["Zr", 0.4849, 0.7209, 0.8744], ["O", 0.966, 0.9706, 0.739], ["O", 0.0978, 0.2553, 0.6148], ["Sc", 0.2287, 0.0178, 0.5183], ["O", 0.1299, 0.0251, 0.6472], ["O", 0.2177, 0.6883, 0.4978], ["O", 0.2817, 0.8906, 0.6794], ["Zr", 0.8772, 0.1293, 0.7374], ["O", 0.2165, 0.6445, 0.6761], ["O", 0.5391, 0.526, 0.499], ["O", 0.8632, 0.3889, 0.4593], ["O", 0.4997, 0.2024, 0.9523], ["O", 0.6516, 0.6503, 0.8714], ["Sc", 0.9645, 0.4267, 0.7061], ["O", 0.4148, 0.8777, 0.979], ["O", 0.081, 0.8709, 0.8721], ["O", 0.3721, 0.8786, 0.877], ["O", 0.6744, 0.5198, 0.6895], ["O", 0.2028, 0.9049, 0.5747], ["Zr", 0.7327, 0.714, 0.9253], ["O", 0.7756, 0.0235, 0.527], ["Sc", 0.3075, 0.7924, 0.7965], ["O", 0.0571, 0.702, 0.941], ["O", 0.6725, 0.6444, 0.6225], ["O", 0.0075, 0.5129, 0.503], ["Sc", 0.3658, 0.0293, 0.7145], ["O", 0.7272, 0.7002, 0.4944], ["Zr", 0.305, 0.0054, 0.6186], ["O", 0.7726, 0.5012, 0.5517], ["Sc", 0.7168, 0.3425, 0.6866], ["O", 0.2995, 0.6477, 0.7544], ["Sc", 0.225, 0.9918, 0.8727], ["O", 0.628, 0.6581, 0.9783], ["O", 0.3678, 0.3245, 0.8905], ["Sc", 0.9233, 0.1149, 0.5387], ["O", 0.5795, 0.2784, 0.8204], ["O", 0.9149, 0.8143, 0.5657], ["Sc", 0.0597, 0.6912, 0.8788], ["Sc", 0.0652, 0.6177, 0.6484], ["O", 0.251, 0.4298, 0.5484], ["O", 0.678, 0.0376, 0.9644], ["Sc", 0.0085, 0.1671, 0.9344], ["O", 0.5642, 0.3383, 0.6524], ["Sc", 0.1153, 0.6366, 0.78], ["O", 0.4978, 0.5273, 0.5812], ["O", 0.6321, 0.7942, 0.5591], ["O", 0.3829, 0.5959, 0.8949], ["O", 0.078, 0.4988, 0.8805], ["Zr", 0.1007, 0.9168, 0.7008], ["Zr", 0.3487, 0.7339, 0.6993], ["Sc", 0.574, 0.8038, 0.6179], ["O", 0.2374, 0.4342, 0.9421], ["O", 0.266, 0.307, 0.7146], ["Sc", 0.6434, 0.6099, 0.544], ["O", 0.0852, 0.4913, 0.7507], ["O", 0.2784, 0.1182, 0.5706], ["O", 0.8639, 0.3768, 0.6547], ["O", 0.0574, 0.1108, 0.8796], ["Zr", 0.8588, 0.3752, 0.5259], ["Sc", 0.0252, 0.8905, 0.7997], ["O", 0.7731, 0.1653, 0.7957], ["O", 0.3807, 0.3814, 0.4706], ["Sc", 0.4712, 0.9604, 0.9242]]}, "structure_after_r2scan_melt": {"lattice_angstrom": [[11.336, 0.0, 0.0], [0.0, 11.336, 0.0], [0.0, 0.0, 31.717]], "sites_fractional": [["Ga", 0.9933, 0.9852, 0.4484], ["Ga", 0.2931, 0.2775, 0.453], ["Ga", 0.9906, 0.4828, 0.4542], ["Ga", 0.2934, 0.7547, 0.4571], ["Ga", 0.4876, 0.9917, 0.453], ["Ga", 0.7634, 0.2609, 0.4508], ["Ga", 0.485, 0.4895, 0.4429], ["Ga", 0.7796, 0.7811, 0.4435], ["As", 0.1332, 0.3766, 0.4087], ["As", 0.3812, 0.1284, 0.4055], ["As", 0.1429, 0.8747, 0.4088], ["As", 0.3789, 0.6292, 0.4006], ["As", 0.6288, 0.3757, 0.4041], ["As", 0.8775, 0.1228, 0.4049], ["As", 0.6307, 0.8881, 0.4041], ["As", 0.8809, 0.6241, 0.4053], ["Ga", 0.0036, 0.2536, 0.3608], ["Ga", 0.251, 0.0082, 0.3607], ["Ga", 0.0107, 0.7543, 0.3608], ["Ga", 0.2449, 0.499, 0.3585], ["Ga", 0.5049, 0.2511, 0.3583], ["Ga", 0.7525, 0.0069, 0.3572], ["Ga", 0.5062, 0.7595, 0.3584], ["Ga", 0.7529, 0.5039, 0.3592], ["As", 0.125, 0.125, 0.3128], ["As", 0.375, 0.375, 0.3128], ["As", 0.125, 0.625, 0.3128], ["As", 0.375, 0.875, 0.3128], ["As", 0.625, 0.125, 0.3128], ["As", 0.875, 0.375, 0.3128], ["As", 0.625, 0.625, 0.3128], ["As", 0.875, 0.875, 0.3128], ["Ga", 0.0, 0.0, 0.2681], ["Ga", 0.25, 0.25, 0.2681], ["Ga", 0.0, 0.5, 0.2681], ["Ga", 0.25, 0.75, 0.2681], ["Ga", 0.5, 0.0, 0.2681], ["Ga", 0.75, 0.25, 0.2681], ["Ga", 0.5, 0.5, 0.2681], ["Ga", 0.75, 0.75, 0.2681], ["As", 0.125, 0.375, 0.2234], ["As", 0.375, 0.125, 0.2234], ["As", 0.125, 0.875, 0.2234], ["As", 0.375, 0.625, 0.2234], ["As", 0.625, 0.375, 0.2234], ["As", 0.875, 0.125, 0.2234], ["As", 0.625, 0.875, 0.2234], ["As", 0.875, 0.625, 0.2234], ["Ga", 0.0, 0.25, 0.1787], ["Ga", 0.25, 0.0, 0.1787], ["Ga", 0.0, 0.75, 0.1787], ["Ga", 0.25, 0.5, 0.1787], ["Ga", 0.5, 0.25, 0.1787], ["Ga", 0.75, 0.0, 0.1787], ["Ga", 0.5, 0.75, 0.1787], ["Ga", 0.75, 0.5, 0.1787], ["As", 0.125, 0.125, 0.134], ["As", 0.375, 0.375, 0.134], ["As", 0.125, 0.625, 0.134], ["As", 0.375, 0.875, 0.134], ["As", 0.625, 0.125, 0.134], ["As", 0.875, 0.375, 0.134], ["As", 0.625, 0.625, 0.134], ["As", 0.875, 0.875, 0.134], ["Ga", 0.0045, 0.9986, 0.0862], ["Ga", 0.2491, 0.2415, 0.0867], ["Ga", 0.9919, 0.5051, 0.0899], ["Ga", 0.2512, 0.7437, 0.0912], ["Ga", 0.5016, 0.0049, 0.0868], ["Ga", 0.755, 0.2461, 0.0837], ["Ga", 0.5045, 0.4931, 0.0893], ["Ga", 0.7431, 0.7604, 0.0869], ["As", 0.114, 0.3802, 0.0469], ["As", 0.3548, 0.0934, 0.0415], ["As", 0.1204, 0.8582, 0.0416], ["As", 0.3783, 0.6238, 0.0457], ["As", 0.6263, 0.3699, 0.038], ["As", 0.8875, 0.119, 0.0329], ["As", 0.6322, 0.8945, 0.0386], ["As", 0.8616, 0.6223, 0.0432], ["Ga", 0.0207, 0.2587, 0.9923], ["Ga", 0.2487, 0.9191, 0.9839], ["Ga", 0.9698, 0.7545, 0.9973], ["Ga", 0.2586, 0.4806, 0.0057], ["Ga", 0.4669, 0.2445, 0.0054], ["Ga", 0.7788, 0.9882, 0.9809], ["Ga", 0.4987, 0.7587, 0.0032], ["Ga", 0.7237, 0.5257, 0.9922], ["O", 0.7379, 0.2895, 0.8818], ["O", 0.0427, 0.1572, 0.777], ["Sc", 0.0106, 0.7443, 0.7451], ["O", 0.0739, 0.0967, 0.69], ["O", 0.2596, 0.2017, 0.7274], ["O", 0.7316, 0.2476, 0.5083], ["Sc", 0.2265, 0.4851, 0.757], ["O", 0.6042, 0.7511, 0.7262], ["O", 0.8272, 0.7735, 0.8837], ["Sc", 0.8302, 0.14, 0.8787], ["O", 0.5258, 0.1287, 0.8563], ["O", 0.3979, 0.9749, 0.8941], ["Zr", 0.5144, 0.7539, 0.6225], ["O", 0.123, 0.7067, 0.6955], ["O", 0.7265, 0.339, 0.7825], ["O", 0.7626, 0.1321, 0.8183], ["O", 0.8067, 0.0755, 0.6448], ["Zr", 0.1565, 0.0409, 0.7475], ["O", 0.2035, 0.2095, 0.8861], ["O", 0.3946, 0.7088, 0.6642], ["O", 0.9643, 0.0135, 0.8896], ["Zr", 0.7774, 0.5807, 0.6131], ["O", 0.605, 0.4982, 0.7424], ["O", 0.5526, 0.2022, 0.7658], ["O", 0.3686, 0.3674, 0.9899], ["Sc", 0.1335, 0.267, 0.68], ["O", 0.7646, 0.3993, 0.6769], ["Sc", 0.8873, 0.785, 0.5316], ["O", 0.0274, 0.0688, 0.495], ["Zr", 0.5909, 0.1772, 0.545], ["O", 0.0143, 0.9245, 0.7374], ["O", 0.1633, 0.2031, 0.968], ["O", 0.2551, 0.3239, 0.6355], ["O", 0.6765, 0.9053, 0.8006], ["O", 0.9061, 0.8542, 0.6537], ["Zr", 0.571, 0.0419, 0.6371], ["Zr", 0.2967, 0.303, 0.9332], ["O", 0.8157, 0.1539, 0.7324], ["Sc", 0.6235, 0.2539, 0.8267], ["Zr", 0.2397, 0.2583, 0.5566], ["O", 0.1207, 0.4386, 0.7025], ["O", 0.0559, 0.2781, 0.5447], ["Zr", 0.9059, 0.0223, 0.697], ["O", 0.7197, 0.7524, 0.4971], ["O", 0.7216, 0.0648, 0.9332], ["O", 0.2559, 0.0881, 0.8058], ["O", 0.3716, 0.3972, 0.8874], ["O", 0.9191, 0.6933, 0.7984], ["Sc", 0.6468, 0.3313, 0.7239], ["Zr", 0.4003, 0.0204, 0.8301], ["Zr", 0.5351, 0.808, 0.7796], ["O", 0.4286, 0.8481, 0.4756], ["O", 0.3774, 0.823, 0.967], ["O", 0.8319, 0.4912, 0.841], ["O", 0.9079, 0.8553, 0.4701], ["O", 0.1685, 0.0937, 0.5867], ["O", 0.5456, 0.6531, 0.8929], ["Zr", 0.6869, 0.7195, 0.9215], ["Sc", 0.2676, 0.4995, 0.6509], ["O", 0.6445, 0.6832, 0.8107], ["O", 0.3406, 0.565, 0.8078], ["O", 0.4057, 0.1264, 0.6526], ["Zr", 0.0099, 0.0937, 0.554], ["O", 0.6385, 0.6362, 0.6504], ["O", 0.7843, 0.5233, 0.9374], ["Zr", 0.704, 0.5125, 0.7971], ["Sc", 0.54, 0.0634, 0.9166], ["O", 0.6262, 0.6626, 0.9797], ["O", 0.5754, 0.4406, 0.8325], ["O", 0.9197, 0.4341, 0.7604], ["O", 0.9649, 0.3084, 0.6616], ["Zr", 0.274, 0.7991, 0.7048], ["O", 0.0507, 0.7084, 0.9473], ["O", 0.167, 0.5977, 0.6115], ["O", 0.1081, 0.7658, 0.862], ["O", 0.2929, 0.9767, 0.7031], ["O", 0.65, 0.8676, 0.6431], ["O", 0.5863, 0.0583, 0.7004], ["Zr", 0.9306, 0.4687, 0.6976], ["Zr", 0.455, 0.3037, 0.6266], ["Zr", 0.4355, 0.5315, 0.8589], ["Zr", 0.2448, 0.7265, 0.8157], ["O", 0.0304, 0.7295, 0.5664], ["O", 0.8688, 0.1982, 0.5736], ["Sc", 0.4939, 0.607, 0.7106], ["O", 0.6176, 0.2206, 0.619], ["O", 0.2416, 0.6774, 0.5044], ["O", 0.2555, 0.1994, 0.5008], ["Zr", 0.0026, 0.8458, 0.9048], ["O", 0.7796, 0.9199, 0.726], ["O", 0.4991, 0.6781, 0.5656], ["O", 0.1918, 0.8545, 0.638], ["O", 0.4028, 0.8264, 0.8313], ["O", 0.1434, 0.9476, 0.9384], ["Sc", 0.681, 0.0443, 0.759], ["O", 0.5895, 0.8663, 0.9243], ["O", 0.032, 0.499, 0.8789], ["O", 0.1288, 0.6235, 0.779], ["O", 0.2685, 0.4398, 0.5482], ["O", 0.4373, 0.9217, 0.6181], ["Zr", 0.8745, 0.4036, 0.8963], ["O", 0.5349, 0.086, 0.4969], ["Sc", 0.9987, 0.5221, 0.8123], ["O", 0.3064, 0.6593, 0.8823], ["O", 0.6489, 0.0292, 0.5773], ["O", 0.4936, 0.3029, 0.692], ["Sc", 0.132, 0.2346, 0.8256], ["O", 0.4215, 0.4798, 0.6166], ["Zr", 0.4398, 0.4969, 0.5449], ["O", 0.5201, 0.5794, 0.4927], ["Sc", 0.7542, 0.7737, 0.6923], ["O", 0.3894, 0.7238, 0.7486], ["Sc", 0.0912, 0.1168, 0.9204], ["O", 0.2077, 0.4715, 0.9495], ["O", 0.9097, 0.9431, 0.5608], ["Sc", 0.2809, 0.0026, 0.6298], ["O", 0.4753, 0.9826, 0.7733], ["O", 0.7816, 0.7319, 0.5821], ["Sc", 0.1475, 0.5957, 0.9102], ["Sc", 0.1428, 0.5907, 0.5445], ["O", 0.5441, 0.367, 0.5563], ["O", 0.9568, 0.2574, 0.8494], ["Sc", 0.883, 0.2394, 0.7845], ["O", 0.2032, 0.8503, 0.7695], ["Sc", 0.7908, 0.7836, 0.8215], ["O", 0.8854, 0.365, 0.4671], ["O", 0.8099, 0.4275, 0.5819], ["O", 0.1438, 0.393, 0.8023], ["O", 0.8755, 0.6525, 0.7171], ["Zr", 0.0601, 0.7354, 0.6301], ["Zr", 0.4308, 0.1465, 0.7195], ["Sc", 0.5499, 0.7424, 0.5078], ["O", 0.8701, 0.8544, 0.9639], ["O", 0.4058, 0.1986, 0.5748], ["Sc", 0.7953, 0.9267, 0.6074], ["O", 0.9276, 0.588, 0.6423], ["O", 0.9988, 0.5127, 0.5129], ["O", 0.9537, 0.2688, 0.936], ["O", 0.4516, 0.193, 0.9478], ["Zr", 0.8912, 0.3441, 0.5333], ["Sc", 0.8108, 0.2592, 0.6305], ["O", 0.3435, 0.5082, 0.7095], ["O", 0.3936, 0.3901, 0.4745], ["Sc", 0.4244, 0.8033, 0.9016]]}, "structure_after_r2scan": {"lattice_angstrom": [[11.336, 0.0, 0.0], [0.0, 11.336, 0.0], [0.0, 0.0, 31.717]], "sites_fractional": [["Ga", 0.9883, 0.981, 0.451], ["Ga", 0.2897, 0.2762, 0.454], ["Ga", 0.9867, 0.4816, 0.4547], ["Ga", 0.2849, 0.7532, 0.4584], ["Ga", 0.484, 0.9886, 0.4532], ["Ga", 0.7588, 0.2619, 0.4514], ["Ga", 0.4818, 0.4881, 0.4441], ["Ga", 0.776, 0.7764, 0.4461], ["As", 0.1327, 0.376, 0.4094], ["As", 0.3756, 0.1248, 0.4059], ["As", 0.1392, 0.8727, 0.4104], ["As", 0.3733, 0.6283, 0.4017], ["As", 0.6271, 0.3741, 0.4044], ["As", 0.8725, 0.1203, 0.4063], ["As", 0.6278, 0.8834, 0.4047], ["As", 0.8796, 0.6219, 0.4064], ["Ga", 0.0028, 0.2504, 0.3618], ["Ga", 0.2495, 0.0006, 0.3602], ["Ga", 0.0078, 0.7509, 0.3616], ["Ga", 0.2463, 0.4997, 0.3591], ["Ga", 0.5011, 0.2468, 0.3592], ["Ga", 0.7512, 0.0035, 0.3579], ["Ga", 0.5038, 0.7525, 0.3589], ["Ga", 0.7521, 0.5013, 0.3591], ["As", 0.125, 0.125, 0.3128], ["As", 0.375, 0.375, 0.3128], ["As", 0.125, 0.625, 0.3128], ["As", 0.375, 0.875, 0.3128], ["As", 0.625, 0.125, 0.3128], ["As", 0.875, 0.375, 0.3128], ["As", 0.625, 0.625, 0.3128], ["As", 0.875, 0.875, 0.3128], ["Ga", 0.0, 0.0, 0.2681], ["Ga", 0.25, 0.25, 0.2681], ["Ga", 0.0, 0.5, 0.2681], ["Ga", 0.25, 0.75, 0.2681], ["Ga", 0.5, 0.0, 0.2681], ["Ga", 0.75, 0.25, 0.2681], ["Ga", 0.5, 0.5, 0.2681], ["Ga", 0.75, 0.75, 0.2681], ["As", 0.125, 0.375, 0.2234], ["As", 0.375, 0.125, 0.2234], ["As", 0.125, 0.875, 0.2234], ["As", 0.375, 0.625, 0.2234], ["As", 0.625, 0.375, 0.2234], ["As", 0.875, 0.125, 0.2234], ["As", 0.625, 0.875, 0.2234], ["As", 0.875, 0.625, 0.2234], ["Ga", 0.0, 0.25, 0.1787], ["Ga", 0.25, 0.0, 0.1787], ["Ga", 0.0, 0.75, 0.1787], ["Ga", 0.25, 0.5, 0.1787], ["Ga", 0.5, 0.25, 0.1787], ["Ga", 0.75, 0.0, 0.1787], ["Ga", 0.5, 0.75, 0.1787], ["Ga", 0.75, 0.5, 0.1787], ["As", 0.125, 0.125, 0.134], ["As", 0.375, 0.375, 0.134], ["As", 0.125, 0.625, 0.134], ["As", 0.375, 0.875, 0.134], ["As", 0.625, 0.125, 0.134], ["As", 0.875, 0.375, 0.134], ["As", 0.625, 0.625, 0.134], ["As", 0.875, 0.875, 0.134], ["Ga", 0.9989, 0.0043, 0.0861], ["Ga", 0.248, 0.2443, 0.0868], ["Ga", 0.9926, 0.5064, 0.0895], ["Ga", 0.2489, 0.7486, 0.0894], ["Ga", 0.497, 0.0049, 0.087], ["Ga", 0.7542, 0.2486, 0.0844], ["Ga", 0.5031, 0.4958, 0.0876], ["Ga", 0.7433, 0.7583, 0.0868], ["As", 0.1161, 0.3827, 0.0458], ["As", 0.3546, 0.1005, 0.0396], ["As", 0.1205, 0.8654, 0.0427], ["As", 0.3747, 0.6257, 0.0445], ["As", 0.6242, 0.3717, 0.0369], ["As", 0.8832, 0.1269, 0.0343], ["As", 0.6309, 0.8961, 0.0384], ["As", 0.8629, 0.6248, 0.0417], ["Ga", 0.0179, 0.2632, 0.9923], ["Ga", 0.244, 0.9295, 0.9836], ["Ga", 0.9743, 0.7632, 0.9988], ["Ga", 0.2612, 0.4835, 0.0033], ["Ga", 0.4691, 0.2474, 0.0024], ["Ga", 0.776, 0.995, 0.9815], ["Ga", 0.4938, 0.7626, 0.0035], ["Ga", 0.7183, 0.5325, 0.9932], ["O", 0.7298, 0.294, 0.8831], ["O", 0.0334, 0.1586, 0.7769], ["Sc", 0.9905, 0.7411, 0.746], ["O", 0.0654, 0.0951, 0.6908], ["O", 0.2504, 0.201, 0.7277], ["O", 0.7249, 0.2484, 0.5093], ["Sc", 0.2132, 0.4946, 0.7567], ["O", 0.5945, 0.752, 0.7283], ["O", 0.8211, 0.7798, 0.8856], ["Sc", 0.8199, 0.1415, 0.8782], ["O", 0.5188, 0.1321, 0.8552], ["O", 0.3881, 0.9777, 0.8936], ["Zr", 0.5057, 0.7578, 0.6232], ["O", 0.1107, 0.7047, 0.698], ["O", 0.7216, 0.3444, 0.7818], ["O", 0.7541, 0.137, 0.8183], ["O", 0.8002, 0.0767, 0.6462], ["Zr", 0.1478, 0.0395, 0.7492], ["O", 0.1972, 0.2122, 0.885], ["O", 0.3867, 0.7135, 0.6658], ["O", 0.9555, 0.0212, 0.8902], ["Zr", 0.7661, 0.5753, 0.6158], ["O", 0.6062, 0.5053, 0.7398], ["O", 0.547, 0.2106, 0.7653], ["O", 0.3697, 0.3699, 0.9876], ["Sc", 0.1281, 0.2646, 0.6811], ["O", 0.7572, 0.4035, 0.6752], ["Sc", 0.8816, 0.7839, 0.5341], ["O", 0.0205, 0.0657, 0.4983], ["Zr", 0.5851, 0.1739, 0.5448], ["O", 0.0046, 0.9216, 0.7397], ["O", 0.1615, 0.2111, 0.9676], ["O", 0.2488, 0.3202, 0.6358], ["O", 0.6652, 0.9115, 0.8034], ["O", 0.898, 0.8562, 0.6553], ["Zr", 0.5616, 0.0432, 0.6386], ["Zr", 0.2963, 0.3059, 0.9305], ["O", 0.8063, 0.1537, 0.7331], ["Sc", 0.6177, 0.2716, 0.8278], ["Zr", 0.2315, 0.2551, 0.5585], ["O", 0.1105, 0.4391, 0.7027], ["O", 0.0496, 0.278, 0.5478], ["Zr", 0.8966, 0.0216, 0.6986], ["O", 0.7156, 0.7473, 0.5], ["O", 0.7164, 0.0665, 0.9327], ["O", 0.2421, 0.0934, 0.8076], ["O", 0.3721, 0.3957, 0.884], ["O", 0.8821, 0.6772, 0.7965], ["Sc", 0.6376, 0.3385, 0.7232], ["Zr", 0.3891, 0.0259, 0.8309], ["Zr", 0.5237, 0.812, 0.7815], ["O", 0.4228, 0.8431, 0.4759], ["O", 0.3697, 0.8269, 0.9672], ["O", 0.8229, 0.4876, 0.842], ["O", 0.9037, 0.8525, 0.4726], ["O", 0.1609, 0.095, 0.5897], ["O", 0.5292, 0.6481, 0.8929], ["Zr", 0.6745, 0.7112, 0.919], ["Sc", 0.2601, 0.4988, 0.6515], ["O", 0.6364, 0.6849, 0.8134], ["O", 0.3235, 0.5707, 0.8068], ["O", 0.4003, 0.1285, 0.6538], ["Zr", 0.0021, 0.0922, 0.5571], ["O", 0.6276, 0.6382, 0.6525], ["O", 0.7757, 0.5279, 0.9372], ["Zr", 0.7174, 0.5265, 0.7916], ["Sc", 0.5368, 0.0632, 0.9145], ["O", 0.619, 0.6656, 0.9787], ["O", 0.5718, 0.4517, 0.8286], ["O", 0.9058, 0.4449, 0.7599], ["O", 0.9584, 0.3077, 0.662], ["Zr", 0.2621, 0.7995, 0.7062], ["O", 0.0477, 0.7145, 0.9482], ["O", 0.1636, 0.6019, 0.6135], ["O", 0.095, 0.7708, 0.8626], ["O", 0.2846, 0.9763, 0.7031], ["O", 0.6409, 0.8705, 0.6441], ["O", 0.5762, 0.0574, 0.7017], ["Zr", 0.9244, 0.4675, 0.6958], ["Zr", 0.4494, 0.3048, 0.6256], ["Zr", 0.4326, 0.5328, 0.8555], ["Zr", 0.2329, 0.7322, 0.8172], ["O", 0.0231, 0.7239, 0.5665], ["O", 0.8607, 0.1979, 0.5746], ["Sc", 0.4859, 0.611, 0.7103], ["O", 0.6133, 0.2211, 0.621], ["O", 0.2383, 0.6704, 0.5048], ["O", 0.2479, 0.2023, 0.5021], ["Zr", 0.9928, 0.8523, 0.9071], ["O", 0.7715, 0.9199, 0.728], ["O", 0.4916, 0.678, 0.5662], ["O", 0.181, 0.8535, 0.6408], ["O", 0.3938, 0.8298, 0.832], ["O", 0.1368, 0.9578, 0.9395], ["Sc", 0.6697, 0.0511, 0.7606], ["O", 0.5829, 0.8594, 0.9203], ["O", 0.0229, 0.5041, 0.88], ["O", 0.1098, 0.6306, 0.7817], ["O", 0.2617, 0.4381, 0.5512], ["O", 0.4273, 0.9219, 0.6183], ["Zr", 0.8654, 0.4072, 0.8974], ["O", 0.5336, 0.0814, 0.4969], ["Sc", 0.9894, 0.52, 0.8148], ["O", 0.295, 0.6647, 0.8819], ["O", 0.6413, 0.0271, 0.5783], ["O", 0.4864, 0.3058, 0.6913], ["Sc", 0.1221, 0.2381, 0.8251], ["O", 0.4153, 0.4818, 0.6178], ["Zr", 0.431, 0.4939, 0.5456], ["O", 0.5173, 0.5749, 0.493], ["Sc", 0.7407, 0.7761, 0.6937], ["O", 0.3798, 0.7295, 0.7495], ["Sc", 0.0831, 0.1259, 0.9198], ["O", 0.2082, 0.4759, 0.9471], ["O", 0.9039, 0.9395, 0.5631], ["Sc", 0.2705, 0.0046, 0.6333], ["O", 0.4655, 0.9888, 0.7736], ["O", 0.776, 0.7281, 0.5851], ["Sc", 0.1401, 0.6033, 0.91], ["Sc", 0.1363, 0.5894, 0.5456], ["O", 0.5344, 0.3657, 0.5591], ["O", 0.9493, 0.2584, 0.8494], ["Sc", 0.873, 0.2423, 0.7849], ["O", 0.1986, 0.8571, 0.7713], ["Sc", 0.7764, 0.7901, 0.8237], ["O", 0.8796, 0.3629, 0.4689], ["O", 0.7989, 0.429, 0.5818], ["O", 0.1287, 0.3977, 0.8008], ["O", 0.8602, 0.6542, 0.7145], ["Zr", 0.0507, 0.7344, 0.6314], ["Zr", 0.4232, 0.1502, 0.7203], ["Sc", 0.544, 0.7383, 0.5089], ["O", 0.8798, 0.8702, 0.9665], ["O", 0.4032, 0.1943, 0.5747], ["Sc", 0.786, 0.9272, 0.6091], ["O", 0.9237, 0.583, 0.6415], ["O", 0.9992, 0.5091, 0.5134], ["O", 0.9463, 0.2721, 0.9377], ["O", 0.4479, 0.1939, 0.9452], ["Zr", 0.8865, 0.3459, 0.5348], ["Sc", 0.8037, 0.259, 0.6318], ["O", 0.3337, 0.5159, 0.7101], ["O", 0.3917, 0.3885, 0.476], ["Sc", 0.4137, 0.8024, 0.902]]}, "definitions": "The barrier for holes is the channel's valence edge less the insulator's, and that for electrons is the insulator's conduction edge less the channel's. By our own rule, the glass's valence edge passes over one filled level for every 20 anions, which in oxides usually puts it 0.2 to 0.7 eV under the highest, and with nitrogen can put it further. Its conduction edge passes over up to as many empty levels that are spread over fewer than ten atoms.", "run_times": ["r²SCAN and HSE06 on the channel's crystal in our DFT code (8 atoms): 46 s on 16 vCPUs (Intel Xeon).", "melt, quench and vibrations of the glass with PET-MAD, 6 runs (99 atoms): 992 to 1,340 s each on 4 vCPUs (Intel Xeon).", "r²SCAN relaxation of the glass in our DFT code, 6 runs (99 atoms): 78 to 622 s each on 16 vCPUs (AMD EPYC, Intel Xeon).", "levels of the glass in our DFT code, once with HSE06 and twice with dielectric-dependent PBE0, 6 runs (99 atoms): 232 to 508 s each on 16 vCPUs (AMD EPYC, Intel Xeon).", "melt and quench of the insulator on the channel with PET-MAD, 4 runs (232 atoms): 1,138 to 1,372 s each on 16 vCPUs (AMD EPYC).", "r²SCAN dynamics of the stack in our DFT code, 156 runs (232 atoms): 807 to 3,970 s each on 16 vCPUs (AMD EPYC, Intel Xeon).", "r²SCAN relaxation of the stack in our DFT code, 8 runs (232 atoms): 260 to 486 s each on 16 vCPUs (AMD EPYC)."]}